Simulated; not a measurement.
{"formula": "Ca2AcPaSb4", "space_group": "P2/m", "property": "effective masses", "method": {"name": "r²SCAN+rVV10 without spin–orbit coupling or phonons, as the bare bands' conductivity masses, averaged over each edge's carriers at 300 K", "program": "The DFT code and BoltzTraP2 26.3.1", "known_error": "We have no test on f bands, whose masses depend strongly on the functional."}, "notes": ["A carrier's mass is the harmonic mean over directions.", "The distance to the next band is the least at one k-point, among the states within 0.1 eV of the edge.", "In reality an actinide's 5f bands are much changed by spin–orbit coupling and by correlation, which are left out, so the figures for any edge that is made of them are only a rough guide.", "Coordinates of k are in the reciprocal axes of the conventional cell.", "The remaining notes are on the crystal's structure and ground state.", "Few compounds of Pa have been made, so a missing competing phase is likelier than usual.", "The ground state's two gaps alone don't show whether spin–orbit coupling has inverted the bands."], "caution": "Some of these results are doubtful; see the notes after them.", "values": {"electron_mass_mₑ": 0.79, "electron_masses_by_direction_mₑ": {"at 4° from [101]": 0.52, "along b": 0.63, "at 2° from [10−1]": 3.2}, "electron_density_of_states_mass_mₑ": 0.86, "effective_density_of_conduction_states_at_300_K_per_cm3": 2e+19, "conduction_bottom_at": "Γ", "distance_to_the_next_conduction_band_eV": 0.01, "hole_mass_mₑ": 0.46, "hole_masses_by_direction_mₑ": {"at 7° from [101]": 0.2, "along b": 0.95, "at 9° from [10−1]": 2.5}, "hole_density_of_states_mass_mₑ": 0.71, "effective_density_of_valence_states_at_300_K_per_cm3": 1.5e+19, "valence_top_at": "zone-boundary point k = (0.5, 0, −0.5)", "distance_to_the_next_valence_band_eV": 0.13}, "structure": {"cell": {"a": 7.761, "b": 4.581, "c": 7.943, "beta": 109.72}, "sites": [["Ca", "1a", 0, 0, 0], ["Ca", "1f", 0, 0.5, 0.5], ["Ac", "1e", 0.5, 0.5, 0], ["Pa", "1g", 0.5, 0, 0.5], ["Sb", "2m", 0.2515, 0, 0.7283], ["Sb", "2n", 0.2614, 0.5, 0.2721]], "relaxed_in": "r²SCAN+rVV10", "starting_structure": "a calculated one from the Alexandria database"}, "ground_state": {"method": "r²SCAN+rVV10", "program": "dft", "energy_above_hull_meV_per_atom": 48, "magnetic_order": "none"}, "notes_on_the_results": {"notes": ["Spin–orbit coupling may invert these bands, which would make these masses false.", "With spin–orbit coupling the conduction bottom is at a point near k = (0.54, 0.5, −0.31), so the electrons' masses may differ from these.", "The remaining notes are on the crystal's structure and ground state.", "In r²SCAN+rVV10, a gap as narrow as this crystal's is often half the real one, or less."]}, "run_times": {"this_property": ["r²SCAN+rVV10 single point with band energies, 6 runs (8 atoms, 96 k-points): from 13 s (bands at 72 k-points) to 49 s (bands at 254 k-points) on 16 vCPUs (Intel Xeon), summing to 3.5 min.", "BoltzTraP2, band interpolation and Boltzmann transport (8 atoms, 9 bands, 650 irreducible k-points): 28 s on 4 vCPUs (Intel Xeon).", "Together these used 58 vCPU-minutes."]}}